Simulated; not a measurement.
{"formula": "Ni5Pt6Ge", "space_group": "Immm", "property": "Bader charges", "method": {"name": "r²SCAN, with Bader's analysis of the density", "program": "our DFT code", "known_error": "In our tests on over 100 crystals, our DFT code's and VASP's mean charges of an element differed by 0.01 e in the median, and by about 0.3 e at most, in perchlorates, where our DFT code's match a calculation with all the electrons."}, "notes": ["A Bader charge is not an oxidation state: in a salt it's usually smaller, and in an alloy it also counts how the atoms share the space.", "Our own script averages the atoms' charges, and gives any maximum of the density on a bond between two like atoms of a non-metal or metalloid to those atoms.", "Electrons between the atoms, as in an electride, count as an atom's unless the density has a maximum there.", "The values leave out spin–orbit coupling.", "The remaining notes are on the crystal's structure and ground state.", "r²SCAN can give a metal moments that are too large, or that the real one lacks, and can choose the wrong order."], "values": {"mean_charges_e": {"Ni": 0.43, "Pt": -0.48, "Ge": 0.73}, "mean_basin_volumes_Å3": {"Ni": 9.9, "Pt": 16.6, "Ge": 11.3}}, "structure": {"cell": {"a": 3.896, "b": 7.084, "c": 11.635}, "sites": [["Ni", "2a", 0, 0, 0], ["Ni", "4i", 0, 0, 0.327], ["Ni", "4j", 0.5, 0, 0.1646], ["Pt", "4h", 0, 0.2497, 0.5], ["Pt", "8l", 0, 0.252, 0.1674], ["Ge", "2d", 0.5, 0, 0.5]], "relaxed_in": "r²SCAN", "starting_structure": "a calculated one from the Alexandria database"}, "ground_state": {"method": "r²SCAN", "program": "our DFT code", "energy_above_hull_meV_per_atom": 24, "magnetic_order": "ferromagnetic"}, "run_times": {"this_property": ["Our DFT code, r²SCAN single point with Bader charges (12 atoms, 640 k-points, spin-polarised): 81 s on 16 vCPUs (AMD EPYC)."]}}